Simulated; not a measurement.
{"formula": "C10H8I4N2Pd", "space_group": "P2_1/c", "property": "Bader charges", "method": {"name": "r²SCAN+rVV10, with Bader's analysis of the density", "program": "our DFT code", "known_error": "In our tests on over 100 crystals, our DFT code's and VASP's mean charges of an element differed by 0.01 e in the median, and by about 0.3 e at most, in perchlorates, where our DFT code's match a calculation with all the electrons."}, "notes": ["Sites are numbered by element in the order of the structure's list, and are given only where an element's atoms differ by 0.05 e or more.", "A Bader charge is not an oxidation state: in a salt it's usually smaller, and in an alloy it also counts how the atoms share the space.", "Our own script averages the atoms' charges, and gives any maximum of the density on a bond between two like atoms of a non-metal or metalloid to those atoms.", "The values leave out spin–orbit coupling.", "The remaining notes are on the crystal's structure and ground state.", "In a crystal of molecules, the gap in r²SCAN+rVV10 was typically 35 to 45% narrower than by G₀W₀ in our tests.", "With spin–orbit coupling a gap in r²SCAN+rVV10 is usually too narrow, so it needn't be nearer the real one than the gap without."], "caution": "The crystal's structure or ground state is in some doubt; see the notes after the results.", "structure": {"cell": {"a": 7.944, "b": 12.354, "c": 8.77, "beta": 98.39}, "sites": [["N", "4e", 0.1952, 0.106, 0.0324], ["H", "4e", 0.053, 0.235, 0.9325], ["H", "4e", 0.2938, 0.1367, 0.4643], ["H", "4e", 0.3546, -0.0136, 0.1349], ["H", "4e", 0.3895, 0.6034, 0.3249], ["Pd", "2a", 0, 0, 0], ["C", "4e", 0.1783, 0.2093, 0.9857], ["C", "4e", 0.3144, 0.2194, 0.5034], ["C", "4e", 0.3478, 0.0702, 0.0987], ["C", "4e", 0.4727, 0.2428, 0.0712], ["C", "4e", 0.4898, 0.136, 0.1207], ["I", "4e", 0.0461, 0.5207, 0.212], ["I", "4e", 0.313, 0.656, 0.8982]], "relaxed_in": "r²SCAN+rVV10", "starting_structure": "a measured one from the Crystallography Open Database"}, "values": {"mean_charges_e": {"N": -1.29, "H": 0.11, "Pd": 0.48, "C": 0.16, "I": -0.1}, "charges_of_unlike_sites_e": {"C1": 0.52, "C2": 0.02, "C3": 0.51, "C4": -0.26, "C5": 0.01, "I1": -0.37, "I2": 0.16}, "mean_basin_volumes_Å3": {"N": 12.0, "H": 6.7, "Pd": 22.4, "C": 11.7, "I": 48.9}}, "ground_state": {"method": "r²SCAN+rVV10", "program": "our DFT code", "energy_above_hull_meV_per_atom": 292, "magnetic_order": "none"}, "notes_on_the_results": {"notes": ["The basins leave out 3% of the cell, where the density is under 0.001 electrons per bohr³.", "The remaining notes are on the crystal's structure and ground state.", "The ground state's band edges weren't searched for again with spin–orbit coupling, so its gap with that may be too wide."]}, "run_times": {"this_property": ["Our DFT code, r²SCAN+rVV10 single point with Bader charges (50 atoms, 48 k-points): 67 s on 16 vCPUs (Intel Xeon)."]}}